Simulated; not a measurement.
{"formula": "Ni9Sb2As", "space_group": "P4/mmm", "property": "relaxed structure and formation energy", "method": {"name": "r²SCAN", "program": "dft", "known_error": "On magnetic metals in our tests, it missed measured formation enthalpies by 0.08 eV per atom and volumes by 2% on average. Its competing phases and elements may have used any of our builds. Put on one zero, their energies agreed within 0.13 meV per atom in nine of ten, but about one magnetic run in fifty ended in another state."}, "notes": ["A learned potential took the relaxation's first steps, and DFT finished it. No distortion of lower symmetry was looked for, except any that an order of spins or orbitals brings, so the crystal may be unstable against one.", "The values with spin–orbit coupling rest on a further run, with no atom moved and the spins started along c. All the others leave it out.", "The hull is built from a list of measured and predicted phases of these elements, in the same method. Most of those were relaxed by a learned potential and then loosely by DFT, which in a few left the potential's cell as it was.", "In our tests the cohesive energies of 22 transition metals missed by 0.4 eV per atom on average, and a compound carries its elements' errors in proportion.", "The states at the Fermi level are averaged over about 0.1 eV.", "A label such as Ni1 counts that element's sites, in the structure's order.", "Our list of phases has no other structure of this formula, so none was compared."], "caution": "Some of these results are doubtful; see the notes after them.", "values": {"formation_energy_eV_per_atom": -0.089, "energy_above_hull_meV_per_atom": 59, "cohesive_energy_eV_per_atom": 4.24, "band_gap_eV": 0.0, "states_at_fermi_level_per_eV_per_atom": 0.92, "unenhanced_sommerfeld_coefficient_mJ_per_K2_per_mol_of_atoms": 2.17, "density_g_per_cm3": 9.66, "volume_Å3_per_atom": 12.13, "magnetic_order": "ferromagnetic", "kind_of_order_is_decided_in_this_method": false, "net_moment_μB_per_formula_unit": 0.94, "formation_energy_with_spin_orbit_eV_per_atom": -0.087, "band_gap_with_spin_orbit_eV": 0.0, "dimensions_of_bonding": 3, "is_polar": false, "nearest_neighbours_Å": {"Ni–As": 2.5, "Ni–Ni": 2.5, "Ni–Sb": 2.59}, "neighbours": {"Ni1": "8 Ni at 2.50 Å and 4 As at 2.59 Å", "Ni2": "8 Ni (4 at 2.59 and 4 at 2.62 Å) and 4 Sb at 2.61 Å [cuboctahedron]", "Ni3": "4 Sb at 2.59 Å and 8 Ni (4 at 2.61 and 4 at 2.62 Å) [cuboctahedron]", "Ni4": "8 Ni (2 at 2.50, 4 at 2.59 and 2 at 2.61 Å), 2 As at 2.50 Å and 2 Sb at 2.62 Å", "Sb": "12 Ni (4 at 2.59, 4 at 2.61 and 4 at 2.62 Å) [cuboctahedron]", "As": "12 Ni (8 at 2.50 and 4 at 2.59 Å) [AsNi₁₂ cuboctahedron]"}, "shortest_distances_of_other_pairs_Å": {"Sb–Sb": 3.66}, "lowest_mixture_of_other_formulas": [{"formula": "Ni", "share_of_atoms": 0.383}, {"formula": "NiSb", "space_group": "P6_3/mmc", "share_of_atoms": 0.333, "formation_energy_eV_per_atom": -0.255, "structure_is_from": "the Materials Project"}, {"formula": "Ni12As5", "space_group": "I4/m", "share_of_atoms": 0.283, "formation_energy_eV_per_atom": -0.224, "structure_is_by_analogy": true}], "energy_above_that_mixture_meV_per_atom": 59}, "structure": {"cell": {"a": 3.657, "c": 10.888}, "sites": [["Ni", "1a", 0, 0, 0], ["Ni", "2e", 0, 0.5, 0.5], ["Ni", "2g", 0, 0, 0.3273], ["Ni", "4i", 0, 0.5, 0.1564], ["Sb", "2h", 0.5, 0.5, 0.3292], ["As", "1c", 0.5, 0.5, 0]], "relaxed_in": "r²SCAN", "before_relaxation": {"source": "a calculated one from the Alexandria database", "space_group": "P4/mmm", "cell": {"a": 3.696, "c": 11.006}, "sites": [["Ni", "1a", 0, 0, 0], ["Ni", "2e", 0, 0.5, 0.5], ["Ni", "2g", 0, 0, 0.3276], ["Ni", "4i", 0, 0.5, 0.1564], ["Sb", "2h", 0.5, 0.5, 0.3291], ["As", "1c", 0.5, 0.5, 0]]}}, "notes_on_the_results": {"notes": ["Through its 4 As, Ni1 shares edges with 12 Ni, and corners with 20 Ni (Ni–As–Ni 121 to 180°). Through its 2 As, Ni4 shares edges with 3 Ni, and corners with 16 Ni (Ni–As–Ni 62 to 180°). That count leaves out Sb.", "The formation energy is relative to ferromagnetic fcc Ni, rhombohedral Sb and black As (not its usual form).", "The relaxed crystal is itself among the listed phases, one from Alexandria.", "The magnetic order is undecided, since the lowest states are too close to rank with confidence. DFT often gives a metal weak moments that the real one lacks, so this one's may not be real.", "Its states at the Fermi level have no value with spin–orbit coupling, since the ground state and the further runs with it and without it don't all have the same net moment, which may or may not be the coupling's doing."]}, "run_times": {"relaxation_and_ground_state": ["The learned potential PET-OMat, first guess at the structure, which DFT may not use (12 atoms): 8 s on 4 vCPUs (AMD EPYC).", "r²SCAN single point, 13 runs (12 atoms): from 18 s (256 k-points, light settings) to 1.9 min (256 k-points, spin-polarised, light settings) on 4 vCPUs (Intel Xeon), summing to 12 min.", "r²SCAN single point, 2 runs (spin-polarised): 25 s (12 atoms, 588 k-points) and 31 s (24 atoms, 128 k-points, light settings) on 16 vCPUs (Intel Xeon).", "r²SCAN relaxation (12 atoms, 256 k-points, spin-polarised, 6 steps): 17 s on 16 vCPUs (AMD EPYC).", "r²SCAN single point with band energies (12 atoms, 588 k-points, bands at 156 k-points, spin-polarised): 22 s on 16 vCPUs (AMD EPYC).", "r²SCAN single point with density of states (12 atoms, 128 k-points, 1,024-point k-mesh for the density of states, spin-polarised): 24 s on 16 vCPUs (Intel Xeon).", "r²SCAN+SOC single point with density of states (12 atoms, 128 k-points, 1,024-point k-mesh for the density of states): 79 s on 16 vCPUs (Intel Xeon).", "Together these used 1.7 vCPU-hours."]}}